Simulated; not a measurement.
{"formula": "Cs2B4O5(OH)4·H2O", "space_group": "P-1", "property": "refractive index and optical absorption", "method": {"name": "r²SCAN by independent particles, moved to HSE06's gap, without excitons, local fields, phonons or spin–orbit coupling", "program": "dft", "known_error": "In our tests on 54 crystals with direct gaps over 1.2 eV, it missed the refractive index measured below the gap by 3% on average, while Abbe numbers were about a quarter too high, and absorption near the edge was often only half the measured."}, "notes": ["The onsets share the error of HSE06's gap. In our tests on 19 crystals other than halides to which it gave over 6 eV, HSE06 missed the measured gap, mostly an edge of absorption, by 0.65 eV on average, and was usually too narrow.", "The remaining notes are on the crystal's structure and ground state.", "The gap in r²SCAN is typically 20 to 30% too narrow, by our tests."], "values": {"refractive_index_at_long_wavelengths": 1.54, "electronic_permittivity": 2.36, "refractive_index_at_589_nm": 1.55, "refractive_index_at_589_nm_by_polarisation": {"at 49° from a": 1.53, "at 30° from c": 1.54, "at 47° from a": 1.57}, "birefringence_at_long_wavelengths": 0.037, "birefringence_at_589_nm": 0.038, "abbe_number": 81, "onset_of_direct_absorption_at_1_per_μm_eV": 7.42, "onset_above_band_gap_eV": 0.51, "onset_of_direct_absorption_at_10_per_μm_eV": 8.75, "direct_absorption_at_589_nm_per_μm": 0, "efficiency_of_an_ideal_solar_cell_0.5_μm_thick_by_direct_absorption_percent": 0.0}, "structure": {"cell": {"a": 7.347, "b": 8.322, "c": 9.43, "alpha": 68.12, "beta": 86.52, "gamma": 75.7}, "sites": [["Cs", "2i", 0.0905, 0.1136, 0.2152], ["Cs", "2i", 0.2032, 0.5817, 0.1908], ["H", "2i", 0.0943, 0.7411, 0.4831], ["H", "2i", 0.348, 0.6508, 0.8074], ["H", "2i", 0.3654, 0.6323, 0.5205], ["H", "2i", 0.3723, 0.9294, 0.0483], ["H", "2i", 0.4666, 0.1977, 0.3754], ["H", "2i", 0.482, 0.9071, 0.7385], ["B", "2i", 0.166, 0.2384, 0.5781], ["B", "2i", 0.2848, 0.1202, 0.8463], ["B", "2i", 0.3102, 0.42, 0.8141], ["B", "2i", 0.471, 0.2648, 0.6422], ["O", "2i", 0.0243, 0.2785, 0.4705], ["O", "2i", 0.1364, 0.1576, 0.7292], ["O", "2i", 0.2424, 0.2759, 0.8977], ["O", "2i", 0.2738, 0.9582, 0.972], ["O", "2i", 0.2755, 0.5623, 0.8622], ["O", "2i", 0.3302, 0.283, 0.5248], ["O", "2i", 0.346, 0.7386, 0.426], ["O", "2i", 0.4111, 0.4273, 0.6857], ["O", "2i", 0.4708, 0.1067, 0.7771], ["O", "2i", 0.4979, 0.21, 0.2707]], "relaxed_in": "r²SCAN", "starting_structure": "a guess, made by putting other elements into another crystal's structure, and relaxing or resizing it with learned potentials"}, "ground_state": {"method": "r²SCAN", "program": "dft", "energy_above_hull_meV_per_atom": 0, "magnetic_order": "none"}, "notes_on_the_results": {"notes": ["Every transition is moved up by 1.12 eV, which makes the least direct gap 6.95 eV, as in HSE06. The band gap in HSE06 is 6.91 eV, and without phonons nothing is absorbed between the two.", "The transition across r²SCAN's least direct gap, at Γ, is weak: its Kane energy 2|p|²/m is 0.22 eV, as a mean over polarisations. That is summed over the 2 transitions within about 0.03 eV of the lowest. The first transition at that point whose mean Kane energy is 1 eV or more lies 2.45 eV higher.", "Direct absorption that is under 1 per μm, but can still matter in a thick piece, begins at the least direct gap of 6.95 eV.", "Some polarisation reaches 1 per μm at 7.08 eV, and at 7.71 eV all of them do, a spread of 0.63 eV. The first polarisation lies at 34° from b and the last at 51° from c, 84° apart.", "Up to 14 eV, the mean ε₂, smoothed by 0.1 eV, has a peak of 1.9 at 11.1 eV."]}, "run_times": {"this_property": ["HSE06 single point with band energies (44 atoms, 12 k-points, bands at 6 k-points): 25 s on 16 vCPUs (Intel Xeon).", "r²SCAN single point with independent-particle optics (44 atoms, 36 k-points, 221 bands, k·p interpolation between the k-points): 61 s on 16 vCPUs (Intel Xeon).", "r²SCAN single point with independent-particle optics (44 atoms, 36 k-points, 1 k-point for the optics, 83 empty bands): 25 s on 16 vCPUs (Intel Xeon).", "Together these used 30 vCPU-minutes."]}}